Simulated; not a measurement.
{"formula": "BaSrZnS3", "space_group": "Pnma", "property": "lattice thermal conductivity", "of": {"temperature_K": 300}, "method": {"name": "the phonons' Boltzmann equation with three-phonon, four-phonon and isotope scattering, and wave-like tunnelling between branches, on forces from r²SCAN+rVV10", "program": "The DFT code, phono3py 4.13 and FourPhonon 1.3, with our own scripts for the force constants", "known_error": "In our test of r²SCAN near 300 K on 44 crystals that are bonded in three dimensions, it lay typically 13% above single crystals' measured values and 50% above polycrystals', and one in ten was off by a factor of 2."}, "notes": ["Ba and Sr are ordered here on sites with like surroundings, over which a real sample may mix them at random. The conductivity is the ordered model's. Scattering by disorder is left out, so the disordered alloy's may be several times lower, above all where it mixes unlike masses.", "The conductivity is a mean over directions, for the perfect lattice as it is at 0 K, whether or not that survives to this temperature.", "The force constants were fitted to the forces in 58 randomly displaced supercells, with Born charges found by perturbation theory with r²SCAN.", "The strongest bonds set the cubic forces' share, which says little of a loosely held atom.", "The carriers' medians are weighted by the heat that each mode carries, and that of the free path needn't be the product of the other two. These medians follow whichever modes still carry the heat, so more scattering can raise them.", "Branches are counted from the lowest at each wavevector.", "The phonons' mesh has 273 wavevectors, and a listed mode's share of the heat is that of all its equivalent wavevectors together. The modes nearest Γ also stand for the longer waves that the mesh misses, so their shares, and those of the lowest frequencies, depend on the mesh.", "Tunnelling between branches is in the conductivity, and is left out of the shares of the heat and of the medians.", "An element's sites are numbered in the order in which the structure lists them.", "Wavevectors q are in the reciprocal axes of the conventional cell.", "The remaining notes are on the crystal's structure and ground state.", "The gap in r²SCAN+rVV10 is typically 20 to 30% too narrow, by our tests."], "structure": {"cell": {"a": 8.599, "b": 4.082, "c": 16.962}, "sites": [["Ba", "4c", 0.2411, 0.25, 0.0429], ["Sr", "4c", 0.078, 0.25, 0.7822], ["Zn", "4c", 0.1342, 0.25, 0.3636], ["S", "4c", 0.1827, 0.25, 0.2285], ["S", "4c", 0.3788, 0.25, 0.4207], ["S", "4c", 0.4981, 0.25, 0.897]], "relaxed_in": "r²SCAN+rVV10", "starting_structure": "a calculated one from the Open Quantum Materials Database"}, "values": {"conductivity_W_per_m_K": 2.5, "conductivity_by_axis_W_per_m_K": {"a": 2.4, "b": 3.2, "c": 2.0}, "isotopically_pure_conductivity_W_per_m_K": 2.6, "conductivity_in_100_nm_grains_W_per_m_K": 1.8, "conductivity_by_axis_within_one_100_nm_grain_W_per_m_K": {"a": 1.7, "b": 2.5, "c": 1.4}, "frequency_below_which_heat_is_carried_in_100_nm_grains_cm-1": {"50%": 58, "90%": 130}, "percent_of_heat_by_the_lowest_three_branches_in_100_nm_grains": 42, "lattice_thermal_diffusivity_mm2_per_s": 1.6, "isochoric_heat_capacity_MJ_per_m3_K": 1.57, "heat_carriers": {"median_free_path_nm": 28, "median_speed_km_per_s": 2.4, "median_lifetime_ps": 12, "percent_of_heat_capacity_that_carries_half_the_heat": 0.96}, "frequency_below_which_heat_is_carried_cm-1": {"50%": 45, "90%": 112}, "percent_of_heat_by_frequency_cm-1": {"0 to 20": 8, "20 to 40": 36, "40 to 60": 21, "60 to 80": 15, "80 to 100": 7, "100 to 120": 5, "120 to 140": 3, "140 to 160": 2, "over 160": 4}, "percent_of_heat_by_branch": {"1": 15, "2": 20, "3": 17, "4": 6, "5": 12, "6": 2, "7 to 72": 28}, "modes_that_carry_the_most_heat": [{"branch": 3, "at": "q = (0, 1/13, 0)", "equivalent_wavevectors": 2, "frequency_cm-1": 29, "speed_km_per_s": 4.5, "lifetime_ps": 43, "percent_of_heat": 3.6}, {"branch": 3, "at": "q = (1/7, 0, 0)", "equivalent_wavevectors": 2, "frequency_cm-1": 25, "speed_km_per_s": 4.5, "lifetime_ps": 48, "percent_of_heat": 3.4}, {"branch": 5, "at": "q = (1/7, 0, 1/3)", "equivalent_wavevectors": 4, "frequency_cm-1": 40, "speed_km_per_s": 4.5, "lifetime_ps": 19, "percent_of_heat": 2.8}, {"branch": 2, "at": "q = (1/7, 1/13, 0)", "equivalent_wavevectors": 4, "frequency_cm-1": 22, "speed_km_per_s": 2.5, "lifetime_ps": 65, "percent_of_heat": 2.7}, {"branch": 5, "at": "q = (1/7, 1/13, 1/3)", "equivalent_wavevectors": 8, "frequency_cm-1": 47, "speed_km_per_s": 4.0, "lifetime_ps": 13, "percent_of_heat": 2.5}, {"branch": 3, "at": "q = (1/7, 1/13, 0)", "equivalent_wavevectors": 4, "frequency_cm-1": 38, "speed_km_per_s": 4.3, "lifetime_ps": 18, "percent_of_heat": 2.2}, {"branch": 5, "at": "q = (0, 1/13, 1/3)", "equivalent_wavevectors": 4, "frequency_cm-1": 40, "speed_km_per_s": 4.2, "lifetime_ps": 17, "percent_of_heat": 2.2}, {"branch": 2, "at": "q = (0, 0, 1/3)", "equivalent_wavevectors": 2, "frequency_cm-1": 18, "speed_km_per_s": 2.7, "lifetime_ps": 63, "percent_of_heat": 2.2}], "heat_capacity_weighted_anharmonic_linewidth_percent_of_frequency": 1.7, "cubic_forces_at_classical_thermal_displacements_percent_of_harmonic": 19, "four_phonon_percent_of_heat_carrying_phonons_scattering": 5, "tunnelling_percent_of_conductivity": 7}, "ground_state": {"method": "r²SCAN+rVV10", "program": "dft", "energy_above_hull_meV_per_atom": 8, "magnetic_order": "none"}, "notes_on_the_results": {"notes": ["The conductivity would be 5% higher without four-phonon scattering, and 1% lower in the relaxation-time approximation.", "Our own correction for the longest sound waves, which phono3py's mesh samples poorly, gives 13% of the conductivity.", "The grains' walls are taken to scatter every phonon. The conductivity in grains includes 0.18 W/(m K) of tunnelling, which was calculated again with the walls' scattering added to the modes' widths. The values by axis within one grain include tunnelling.", "Tunnelling isn't calculated again for the mean values without four-phonon scattering and with one isotope of each element, but is held at 0.18 W/(m K).", "By the fitted force constants, the lowest optical mode at Γ is 42 cm⁻¹, moving the atoms mostly along b, with 68% of its kinetic energy on Ba, 18% on S (11% on S2) and 13% on Zn; and the lowest mode of the waves that double the cell, at q = (0, 0, 1/2), is 24 cm⁻¹, moving the atoms mostly along b, with 39% of its kinetic energy on Ba, 24% on S, 21% on Sr and 17% on Zn. Under 40 cm⁻¹ the fit can be off by tens of cm⁻¹, and can hide a weak instability. A mode can be low because its atoms are heavy, so these shares needn't show which atom is held most loosely.", "A separate calculation of its harmonic spectrum, by frozen waves, found no imaginary mode at its own wavevectors."]}, "run_times": {"this_property": ["Drawing of randomly displaced supercells: 2 s on 4 vCPUs (AMD EPYC).", "r²SCAN+rVV10 single point, 62 runs: from 11 s (72 atoms, 4 k-points) to 88 s (120 atoms, 12 k-points) on 16 vCPUs (AMD EPYC), summing to 24 min.", "r²SCAN DFPT permittivity and Born charges with their ground state (24 atoms, 30 k-points, further k-points of its own for the field's response): 57 s on 16 vCPUs (AMD EPYC).", "phono3py and FourPhonon, phonon Boltzmann transport with three-phonon scattering and randomly sampled four-phonon processes, after a fit of force constants to given forces (24 atoms, 273 three-phonon q-points): 5.0 min on 16 vCPUs (AMD EPYC).", "Together these used 8.0 vCPU-hours."]}}